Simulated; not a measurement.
{"formula": "Au4InGaSn2", "space_group": "Imma", "property": "relaxed structure and formation energy", "method": {"name": "r²SCAN", "program": "dft", "known_error": "On alloys and other crystals with few anions or none in our tests, it missed measured formation enthalpies by 0.05 eV per atom and volumes by 1.5% on average. Its competing phases and elements may have used any of our builds. Put on one zero, their energies agreed within 0.13 meV per atom in nine of ten, but about one magnetic run in fifty ended in another state."}, "notes": ["A learned potential took the relaxation's first steps, and DFT finished it. No distortion of lower symmetry was looked for, except any that an order of spins or orbitals brings, so the crystal may be unstable against one.", "The values with spin–orbit coupling rest on a further run, with no atom moved. All the others leave it out.", "The hull is built from a list of measured and predicted phases of these elements, in the same method. Most of those were relaxed by a learned potential and then loosely by DFT, which in a few left the potential's cell as it was.", "In our tests the cohesive energies of 22 transition metals missed by 0.4 eV per atom on average, and a compound carries its elements' errors in proportion.", "The states at the Fermi level are averaged over about 0.1 eV.", "A label such as Au1 counts that element's sites, in the structure's order.", "Our list of phases has no other structure of this formula, so none was compared.", "r²SCAN puts grey tin, the reference for Sn, about 0.1 eV per atom too far below white tin, the metal (against the real difference in Mehl et al., arXiv:2010.07168). So a metal's formation energy can be about 0.1 eV too high for each Sn atom, as our fit to measured intermetallics also finds, with a wide scatter. That changes its energy above the hull only where elemental Sn is a competing phase."], "structure": {"cell": {"a": 8.095, "b": 7.763, "c": 11.218}, "sites": [["Au", "8h", 0, 0.0192, 0.25], ["Au", "8i", 0.2502, 0.25, 0.4902], ["In", "4a", 0, 0, 0], ["Ga", "4c", 0.25, 0.25, 0.25], ["Sn", "4b", 0, 0, 0.5], ["Sn", "4d", 0.25, 0.25, 0.75]], "relaxed_in": "r²SCAN", "before_relaxation": {"source": "a calculated one from the Alexandria database", "space_group": "Imma", "cell": {"a": 7.897, "b": 8.176, "c": 11.327}, "sites": [["Au", "8h", 0, 0.0176, 0.2499], ["Au", "8i", 0.2498, 0.25, 0.4903], ["In", "4a", 0, 0, 0], ["Ga", "4c", 0.25, 0.25, 0.25], ["Sn", "4b", 0, 0, 0.5], ["Sn", "4d", 0.25, 0.25, 0.75]]}}, "values": {"formation_energy_eV_per_atom": -0.115, "energy_above_hull_meV_per_atom": 79, "cohesive_energy_eV_per_atom": 3.3, "band_gap_eV": 0.0, "states_at_fermi_level_per_eV_per_atom": 0.43, "unenhanced_sommerfeld_coefficient_mJ_per_K2_per_mol_of_atoms": 1.01, "density_g_per_cm3": 11.4, "volume_Å3_per_atom": 22.03, "magnetic_order": "none", "formation_energy_with_spin_orbit_eV_per_atom": -0.114, "band_gap_with_spin_orbit_eV": 0.0, "states_at_fermi_level_with_spin_orbit_per_eV_per_atom": 0.43, "dimensions_of_bonding": 3, "is_polar": false, "nearest_neighbours_Å": {"Au–Ga": 2.69, "Au–In": 2.8, "Au–Sn": 2.81}, "neighbours": {"Au1": "2 Ga at 2.70 Å, 3 Sn (1 at 2.81 and 2 at 2.91 Å) and 1 In at 2.81 Å", "Au2": "1 Ga at 2.69 Å, 2 In at 2.80 Å and 3 Sn (2 at 2.81 and 1 at 2.91 Å)", "In": "6 Au (4 at 2.80 and 2 at 2.81 Å) [octahedron, angles 86 to 94°]", "Ga": "6 Au (2 at 2.69 and 4 at 2.70 Å) [octahedron, angles 83 to 97°]", "Sn1": "6 Au at 2.81 Å [octahedron, angles 86 to 94°]", "Sn2": "6 Au at 2.91 Å [octahedron]"}, "shortest_distances_of_other_pairs_Å": {"Au–Au": 3.58, "In–In": 3.88, "Ga–Sn": 3.88, "Sn–Sn": 3.88, "In–Ga": 3.97, "In–Sn": 3.97}, "lowest_mixture_of_other_formulas": [{"formula": "Au2InSn", "space_group": "P2_1/m", "share_of_atoms": 0.5, "formation_energy_eV_per_atom": -0.214, "structure_is_from": "Alexandria"}, {"formula": "AuGa", "space_group": "Pnma", "share_of_atoms": 0.25, "formation_energy_eV_per_atom": -0.219, "structure_is_from": "the Materials Project"}, {"formula": "AuSn", "space_group": "P6_3/mmc", "share_of_atoms": 0.25, "formation_energy_eV_per_atom": -0.13, "structure_is_from": "the Materials Project"}], "energy_above_that_mixture_meV_per_atom": 79}, "notes_on_the_results": {"notes": ["Without a learned potential's first steps, DFT ends in a similar structure, which isn't clearly lower.", "The formation energy is relative to fcc Au, tetragonal In, α-Ga and grey Sn.", "No lower state came from starting with parallel or opposed spins."]}, "run_times": {"relaxation_and_ground_state": ["The learned potential PET-MAD, first guess at the structure, which DFT may not use (16 atoms): 16 s on 4 vCPUs (AMD EPYC).", "r²SCAN single point, 6 runs (16 atoms): from 19 s (3×3×3 k-mesh, spin-polarised) to 51 s (128 k-points, light settings) on 4 vCPUs (Intel Xeon), summing to 3.3 min.", "r²SCAN single point, 18 runs: from 17 s (16 atoms, 5×5×5 k-mesh, spin-polarised, light settings) to 1.9 min (32 atoms, 64 k-points, spin-polarised, light settings) on 16 vCPUs (Intel Xeon), summing to 9.1 min.", "r²SCAN relaxation, 5 runs (16 atoms): from 14 s (48 k-points, 4 steps) to 65 s (288 k-points, 8 steps) on 16 vCPUs (Intel Xeon), summing to 3.0 min.", "r²SCAN single point with band energies (16 atoms, 5×5×5 k-mesh, bands at 102 k-points): 32 s on 16 vCPUs (Intel Xeon).", "r²SCAN single point with density of states (16 atoms, 4×4×4 k-mesh, 8×8×8 k-mesh for the density of states): 30 s on 16 vCPUs (Intel Xeon).", "r²SCAN+SOC single point with density of states (16 atoms, 4×4×4 k-mesh, 8×8×8 k-mesh for the density of states): 1.9 min on 16 vCPUs (Intel Xeon).", "Together these used 4.2 vCPU-hours."]}}